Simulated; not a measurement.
{"formula": "KRuO4", "space_group": "I4_1/a", "property": "Bader charges", "method": {"name": "r²SCAN, with Bader's analysis of the density", "program": "our DFT code", "known_error": "In our tests on over 100 crystals, our DFT code's and VASP's mean charges of an element differed by 0.01 e in the median, and by about 0.3 e at most, in perchlorates, where our DFT code's match a calculation with all the electrons."}, "notes": ["A Bader charge is not an oxidation state: in a salt it's usually smaller, and in an alloy it also counts how the atoms share the space.", "Our own script averages the atoms' charges, and gives any maximum of the density on a bond between two like atoms of a non-metal or metalloid to those atoms.", "The remaining notes are on the crystal's structure and ground state.", "r²SCAN can choose the wrong magnetic order, or give one to a crystal that really has none."], "caution": "The crystal's structure or ground state is in some doubt; see the notes after the results.", "structure": {"origin_choice": 2, "cell": {"a": 5.652, "c": 12.607}, "sites": [["K", "4a", 0, 0.25, 0.125], ["Ru", "4b", 0, 0.25, 0.625], ["O", "16f", 0.1227, 0.0248, 0.6991]], "relaxed_in": "r²SCAN", "starting_structure": "a measured one from the Crystallography Open Database"}, "values": {"mean_charges_e": {"K": 0.9, "Ru": 2.29, "O": -0.8}, "mean_basin_volumes_Å3": {"K": 19.2, "Ru": 11.3, "O": 17.5}}, "ground_state": {"method": "r²SCAN", "program": "our DFT code", "energy_above_hull_meV_per_atom": 0, "magnetic_order": "antiferromagnetic"}, "notes_on_the_results": {"notes": ["The remaining notes are on the crystal's structure and ground state.", "Without a U, the gap in r²SCAN of a compound with moments on an open d shell can be several times too narrow.", "The ground state leaves out spin–orbit coupling, which is strong on Ru, and can change or remove the moments, and with them the order and any gap."]}, "run_times": {"this_property": ["Our DFT code, r²SCAN single point with Bader charges (12 atoms, 180 k-points, spin-polarised): 35 s on 16 vCPUs (AMD EPYC)."]}}